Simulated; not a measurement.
{"formula": "RaPd(IO3)4", "space_group": "P1", "property": "electric field gradients and quadrupole couplings", "method": {"name": "r²SCAN", "program": "dft", "known_error": "In our tests on 74 crystals, 83 quadrupole couplings of various elements lay typically 10% from the measured ones, and within 25% four times in five, though small ones can be far off."}, "notes": ["The gradients are for atoms at rest. Vzz is the tensor's principal value of largest size. A coupling is the size of eQVzz/h, for the isotope's tabulated quadrupole moment Q (Stone, IAEA, INDC(NDS)-0833, 2021). A site's number counts its element's sites in the structure's order.", "Spin–orbit coupling is left out, which can move the gradients at and beside I. In our tests it moved some heavy elements' by next to nothing, and Bi's in Bi₂Se₃ by over half.", "We haven't compared a gradient at Ra with measurement, so the known error doesn't cover it.", "The remaining notes are on the crystal's structure and ground state.", "Nearly all the compounds of Ra from which the hull is built are copies of like elements' compounds, so a missing competing phase is likelier than usual.", "In our tests on compounds of Rh, Ir, Pd, Pt or Au with oxygen or a halogen, the gap in r²SCAN was typically 30 to 50% narrower than HSE06's, which may itself be too wide."], "caution": "Some of these results are doubtful; see the notes after them.", "structure": {"cell": {"a": 5.931, "b": 7.466, "c": 8.086, "alpha": 105.26, "beta": 93.52, "gamma": 113.08}, "sites": [["Ra", "1a", -0.007, 0.0017, -0.0012], ["Pd", "1a", 0.2126, 0.9973, 0.4829], ["I", "1a", 0.2872, 0.6885, 0.6913], ["I", "1a", 0.2974, 0.6466, 0.1794], ["I", "1a", 0.6011, 0.3462, 0.8522], ["I", "1a", 0.6689, 0.3095, 0.3494], ["O", "1a", 0.026, 0.4028, 0.1072], ["O", "1a", 0.0707, 0.7769, 0.597], ["O", "1a", 0.1093, 0.7955, 0.2427], ["O", "1a", 0.1524, 0.684, 0.8872], ["O", "1a", 0.2835, 0.203, 0.7177], ["O", "1a", 0.3333, 0.2174, 0.3661], ["O", "1a", 0.417, 0.6511, 0.3916], ["O", "1a", 0.4813, 0.3268, 0.0521], ["O", "1a", 0.5548, 0.9337, 0.7781], ["O", "1a", 0.6171, 0.5968, 0.869], ["O", "1a", 0.6694, 0.0686, 0.2301], ["O", "1a", 0.7986, 0.3351, 0.5677]], "relaxed_in": "r²SCAN", "starting_structure": "a guess, made by putting other elements into another crystal's structure, with its cell estimated from like compounds, by learned potentials and a fit to DFT's volumes"}, "values": {"sites": {"Ra": {"Vzz_1e21_V_per_m2": 23.6, "asymmetry": 0.97}, "Pd": {"Vzz_1e21_V_per_m2": null}, "I1": {"Vzz_1e21_V_per_m2": -55.0, "asymmetry": 0.04, "Vzz_axis": "at 54° to its shortest bond (to O)", "isotope": "127I", "quadrupole_coupling_size_MHz": 915, "highest_NQR_line_MHz": 274}, "I2": {"Vzz_1e21_V_per_m2": -53.4, "asymmetry": 0.15, "Vzz_axis": "at 62° to its shortest bond (to O)", "isotope": "127I", "quadrupole_coupling_size_MHz": 889, "highest_NQR_line_MHz": 265}, "I3": {"Vzz_1e21_V_per_m2": -51.7, "asymmetry": 0.06, "Vzz_axis": "at 55° to its shortest bond (to O)", "isotope": "127I", "quadrupole_coupling_size_MHz": 861, "highest_NQR_line_MHz": 258}, "I4": {"Vzz_1e21_V_per_m2": -53.2, "asymmetry": 0.17, "Vzz_axis": "at 56° to its shortest bond (to O)", "isotope": "127I", "quadrupole_coupling_size_MHz": 885, "highest_NQR_line_MHz": 264}, "O1": {"Vzz_1e21_V_per_m2": 14.4, "asymmetry": 0.06, "isotope": "17O", "quadrupole_coupling_size_MHz": 8.92, "highest_NQR_line_MHz": 2.68}, "O2": {"Vzz_1e21_V_per_m2": 14.3, "asymmetry": 0.68, "isotope": "17O", "quadrupole_coupling_size_MHz": 8.88, "highest_NQR_line_MHz": 2.48}, "O3": {"Vzz_1e21_V_per_m2": 14.1, "asymmetry": 0.79, "isotope": "17O", "quadrupole_coupling_size_MHz": 8.74, "highest_NQR_line_MHz": 2.39}, "O4": {"Vzz_1e21_V_per_m2": 13.6, "asymmetry": 0.12, "isotope": "17O", "quadrupole_coupling_size_MHz": 8.4, "highest_NQR_line_MHz": 2.51}, "O5": {"Vzz_1e21_V_per_m2": 14.0, "asymmetry": 0.72, "isotope": "17O", "quadrupole_coupling_size_MHz": 8.68, "highest_NQR_line_MHz": 2.4}, "O6": {"Vzz_1e21_V_per_m2": 14.0, "asymmetry": 0.63, "isotope": "17O", "quadrupole_coupling_size_MHz": 8.69, "highest_NQR_line_MHz": 2.44}, "O7": {"Vzz_1e21_V_per_m2": 13.8, "asymmetry": 0.2, "isotope": "17O", "quadrupole_coupling_size_MHz": 8.52, "highest_NQR_line_MHz": 2.54}, "O8": {"Vzz_1e21_V_per_m2": 13.5, "asymmetry": 0.07, "isotope": "17O", "quadrupole_coupling_size_MHz": 8.34, "highest_NQR_line_MHz": 2.5}, "O9": {"Vzz_1e21_V_per_m2": 15.3, "asymmetry": 0.11, "isotope": "17O", "quadrupole_coupling_size_MHz": 9.45, "highest_NQR_line_MHz": 2.83}, "O10": {"Vzz_1e21_V_per_m2": 14.6, "asymmetry": 0.24, "isotope": "17O", "quadrupole_coupling_size_MHz": 9.04, "highest_NQR_line_MHz": 2.68}, "O11": {"Vzz_1e21_V_per_m2": 15.1, "asymmetry": 0.16, "isotope": "17O", "quadrupole_coupling_size_MHz": 9.35, "highest_NQR_line_MHz": 2.79}, "O12": {"Vzz_1e21_V_per_m2": 13.2, "asymmetry": 0.43, "isotope": "17O", "quadrupole_coupling_size_MHz": 8.14, "highest_NQR_line_MHz": 2.36}}}, "ground_state": {"method": "r²SCAN", "program": "dft", "energy_above_hull_meV_per_atom": 0, "magnetic_order": "none"}, "notes_on_the_results": {"notes": ["In 10²¹ V/m², Vzz comes out as −15.7 (asymmetry 0.10) at Pd. That isn't given as a value, since it's what is left of large parts that cancel, on which our codes have disagreed.", "By Löwdin's projections, I1's p orbital along the axis of Vzz holds 1.17 electrons, and the two across it 0.84 each on average; I2's p orbital along the axis of Vzz holds 1.16 electrons, and the two across it 0.84 each on average; I4's p orbital along the axis of Vzz holds 1.18 electrons, and the two across it 0.84 each on average. These counts move charge from anions to cations, so they compare only between sites with like neighbours, and to about 0.03 electron. In our tests such counts followed large changes of a gradient, but not always those of about 10%.", "Where the asymmetry is near 1, Vzz's sign and axis say little."]}, "run_times": {"this_property": ["r²SCAN single point with electric field gradients (18 atoms, 140 k-points): 41 s on 16 vCPUs (Intel Xeon).", "r²SCAN single point (18 atoms, 140 k-points): 48 s on 16 vCPUs (Intel Xeon).", "Together these used 24 vCPU-minutes."]}}